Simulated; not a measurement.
{"material": "Au(001) on Mo₂C(110) (ζ-Fe₂N structure)", "family": "metal films on conducting carbides and nitrides", "design": {"metal": "Au(001)", "substrate": "Mo2C(110)"}, "interface": "Au(001) on Mo₂C(110) (ζ-Fe₂N structure)", "metal_structure": "fcc", "model": "A clean film on a clean face, at 0 K. It is strained to a common cell with at least six of its atoms to a layer, and never to a smaller one or a multiple of that, even where the two lattices match, so it usually meets the face at many different sites. The work of adhesion is the work to part them, or twice the metal's surface energy if that is less. The contact angle follows from it by the Young–Dupré equation.", "method": "r²SCAN+rVV10 with PAW at 450 eV, in the DFT code. The learned potential PET-MAD searched for the face's reconstruction and the film's placing, and DFT relaxed the lowest that it found, with the ceramic's lower half held and the film's outer layers rigid. There is no dipole correction. Each material's crystal and surface energy, and an insulator's band edges, were calculated once beforehand, and aren't among this design's timed runs.", "check_against_measurements": {"summary": "The work of adhesion was compared with published wetting, mostly read at second hand (Samsonov 1980, Xiao 1996, Nicholas 1998, Frage 2002, and others). Nearly all is of liquid drops, whose works were divided by 0.78, the median ratio of the liquids' measured tensions to the calculated surface energies. Only six pairs on these crystals were scored, too few for a verdict. Changes between Ag, Cu, Co and Ni on TiN were 0.89 J/m² off, against 1.68 for predicting none. The one change of substrate was 2.7 J/m² off, against a single doubtful angle for Co on ZrN, so the least change is supported only for a change of metal. On TiN and TiC, Ag, Cu, Co and Sn came out 0.5 to 1.2 J/m² too high. Pairs that reacted in the laboratory or were disputed were left out, though some are allowed here, such as Co on TiC. The angle was not scored, and the height is unchecked. Those six are all on the rock salt structure. Two that were found later, Cu on Mo₂C and Ag on Ti₂SnC, were missed by 0.1 and 0.2 J/m². The second was calculated to wet fully, so its value is just twice silver's surface energy. The other structures are unchecked, as are films of Sb, Bi and compounds.", "properties": {"work of adhesion": {"bar": "missed, with an error in a change of 1.30 J/m² where at most 0.45 was allowed, on 4 independent changes where 8 were needed", "least_change_taken_as_resolved": "1.5 J/m²"}}}, "known_limit": "The work to part is the strained film's, while the metal's surface energy is the unstrained one. The contact angle, the cap on the work of adhesion and any interface energy therefore mix the two, and may be biased where the strain changes the film's area by over 5%, as it does in this cell. The size of that bias wasn't calculated.", "work_of_adhesion_J_per_m2": 2.79, "work_to_part_J_per_m2": 3.29, "work_to_part_before_sides_relax_J_per_m2": 3.84, "work_to_part_by_PET_MAD_J_per_m2": 2.54, "given_back_as_sides_relax_J_per_m2": {"film": 0.32, "ceramic": 0.23}, "contact_angle_degrees": 0, "metal_surface_energy_J_per_m2": 1.39, "ceramic_surface_energy_mean_of_both_faces_J_per_m2": 3.33, "first_layer_above_highest_ceramic_atom_angstrom": 1.77, "first_layer_to_nearest_ceramic_atom": {"Au–Mo": {"least_angstrom": 2.62, "mean_angstrom": 2.72, "film_atoms": 9, "film_atoms_near_the_least": 9, "near_means_within_angstrom": 0.35}, "Au–C": {"least_angstrom": 2.54, "mean_angstrom": 3.22, "film_atoms": 9, "film_atoms_near_the_least": 1, "near_means_within_angstrom": 0.35}}, "in_the_top_angstrom_of_a_cell_of_the_bare_face": "4 Mo and 2 C", "area_angstrom2": 79.7, "film_principal_strains": [0.0696, -0.0154], "angle_as_laid_between_film_shortest_in_plane_bond_and_face_shortest_repeat_degrees": 36.4, "k_mesh": [3, 3, 1], "crystals": ["Mo₂C is indexed in Pbcn, with a = 4.718 Å, b = 6.040 Å, c = 5.197 Å, as DFT relaxed it. It started from the Materials Project's entry mp-1552, which PET-MAD relaxed first."], "structure_relaxed_by_PET_MAD": {"cell_angstrom": [[-7.664, 5.197, 0.0], [-7.664, -5.197, 0.0], [0.0, 0.0, 28.953]], "elements": ["Mo", "Mo", "Mo", "Mo", "Mo", "Mo", "Mo", "Mo", "C", "C", "C", "C", "C", "C", "C", "C", "Mo", "Mo", "Mo", "Mo", "Mo", "Mo", "Mo", "Mo", "Mo", "Mo", "Mo", "Mo", "Mo", "Mo", "Mo", "Mo", "C", "C", "C", "C", "C", "C", "C", "C", "Mo", "Mo", "Mo", "Mo", "Mo", "Mo", "Mo", "Mo", "Mo", "Mo", "Mo", "Mo", "Mo", "Mo", "Mo", "Mo", "C", "C", "C", "C", "C", "C", "C", "C", "Mo", "Mo", "Mo", "Mo", "Mo", "Mo", "Mo", "Mo", "Au", "Au", "Au", "Au", "Au", "Au", "Au", "Au", "Au", "Au", "Au", "Au", "Au", "Au", "Au", "Au", "Au", "Au", "Au", "Au", "Au", "Au", "Au", "Au", "Au", "Au", "Au", "Au", "Au", "Au", "Au", "Au", "Au", "Au", "Au", "Au"], "positions_angstrom": [[-3.366, 2.209, 5.5], [-11.03, 2.209, 5.5], [-7.199, 0.388, 5.5], [-7.199, -4.809, 5.5], [-8.489, -2.085, 6.356], [-8.489, 3.112, 6.356], [-12.32, -0.514, 6.356], [-4.656, -0.514, 6.356], [-10.36, -1.188, 5.951], [-2.696, -1.188, 5.951], [-6.528, 3.788, 5.952], [-6.528, -1.41, 5.952], [-7.717, -3.892, 7.166], [-7.717, 1.306, 7.166], [-3.885, 1.293, 7.166], [-11.549, 1.293, 7.166], [-1.97, 0.374, 7.127], [-9.634, 0.374, 7.127], [-5.802, 2.224, 7.127], [-5.802, -2.974, 7.127], [-14.597, -0.432, 8.102], [-6.932, -0.432, 8.102], [-10.766, -2.167, 8.102], [-10.766, 3.03, 8.102], [-8.235, -2.992, 8.992], [-8.235, 2.206, 8.992], [-4.404, 0.393, 8.992], [-12.068, 0.393, 8.992], [-5.556, 3.013, 9.909], [-5.556, -2.185, 9.909], [-9.388, -0.414, 9.909], [-1.724, -0.414, 9.909], [-7.485, 3.898, 9.95], [-7.485, -1.299, 9.95], [-11.317, -1.299, 9.95], [-3.652, -1.299, 9.95], [-4.809, 1.286, 10.853], [-12.478, 1.296, 10.851], [-8.649, -3.897, 10.857], [-8.653, 1.294, 10.864], [-6.738, 0.405, 10.896], [-14.403, 0.405, 10.906], [-10.57, -2.994, 10.915], [-10.572, 2.203, 10.92], [-11.729, -0.391, 11.819], [-4.074, -0.414, 11.831], [-7.907, -2.192, 11.808], [-7.906, 2.993, 11.8], [-5.274, 2.205, 12.692], [-5.274, -2.997, 12.713], [-1.499, 0.388, 12.695], [-9.148, 0.412, 12.733], [-14.132, -0.373, 13.631], [-6.456, -0.372, 13.668], [-10.289, -2.245, 13.675], [-10.3, 2.976, 13.739], [-12.191, -1.276, 13.696], [-4.542, -1.296, 13.749], [-8.399, -1.313, 13.673], [-8.38, 3.869, 13.646], [-9.538, -3.879, 14.661], [-9.545, 1.32, 14.693], [-5.698, 1.302, 14.591], [-13.384, 1.234, 14.63], [-7.615, -3.1, 14.449], [-7.605, 2.123, 14.519], [-3.77, 0.459, 14.619], [-11.437, 0.477, 14.578], [-8.581, -0.286, 15.445], [-1.11, -0.366, 15.406], [-5.028, 2.97, 15.419], [-5.215, -2.236, 15.456], [-8.272, 1.864, 17.268], [-10.765, 3.659, 17.065], [-12.332, 1.138, 17.402], [-14.301, -1.023, 17.204], [-13.746, 5.177, 16.936], [-15.205, 2.846, 17.171], [-16.594, 0.572, 17.864], [-10.601, -1.018, 17.0], [-19.154, 1.56, 17.322], [-6.019, 1.929, 19.252], [-8.57, 3.59, 19.465], [-10.28, 1.344, 19.314], [-12.092, -0.97, 19.359], [-11.179, 5.334, 19.565], [-12.946, 3.234, 19.199], [-14.406, 0.858, 19.45], [-15.469, 4.918, 19.262], [-17.227, 2.738, 19.369], [-8.159, 1.667, 21.402], [-10.714, 3.399, 21.402], [-12.417, 1.089, 21.402], [-14.12, -1.221, 21.402], [-13.269, 5.132, 21.402], [-14.972, 2.822, 21.402], [-16.675, 0.512, 21.402], [-9.862, -0.643, 21.402], [-19.23, 2.244, 21.402], [-6.03, 1.956, 23.452], [-8.585, 3.688, 23.452], [-10.288, 1.378, 23.452], [-11.991, -0.932, 23.452], [-11.14, 5.42, 23.452], [-12.843, 3.11, 23.452], [-14.546, 0.8, 23.452], [-15.398, 4.843, 23.452], [-17.101, 2.533, 23.452]]}, "structure_relaxed_by_DFT": {"cell_angstrom": [[-7.664, 5.197, 0.0], [-7.664, -5.197, 0.0], [0.0, 0.0, 28.953]], "elements": ["Mo", "Mo", "Mo", "Mo", "Mo", "Mo", "Mo", "Mo", "C", "C", "C", "C", "C", "C", "C", "C", "Mo", "Mo", "Mo", "Mo", "Mo", "Mo", "Mo", "Mo", "Mo", "Mo", "Mo", "Mo", "Mo", "Mo", "Mo", "Mo", "C", "C", "C", "C", "C", "C", "C", "C", "Mo", "Mo", "Mo", "Mo", "Mo", "Mo", "Mo", "Mo", "Mo", "Mo", "Mo", "Mo", "Mo", "Mo", "Mo", "Mo", "C", "C", "C", "C", "C", "C", "C", "C", "Mo", "Mo", "Mo", "Mo", "Mo", "Mo", "Mo", "Mo", "Au", "Au", "Au", "Au", "Au", "Au", "Au", "Au", "Au", "Au", "Au", "Au", "Au", "Au", "Au", "Au", "Au", "Au", "Au", "Au", "Au", "Au", "Au", "Au", "Au", "Au", "Au", "Au", "Au", "Au", "Au", "Au", "Au", "Au", "Au", "Au"], "positions_angstrom": [[-3.366, 2.209, 5.5], [-11.03, 2.209, 5.5], [-7.199, 0.388, 5.5], [-7.199, -4.809, 5.5], [-8.489, -2.085, 6.356], [-8.489, 3.112, 6.356], [-12.32, -0.514, 6.356], [-4.656, -0.514, 6.356], [-10.36, -1.188, 5.951], [-2.696, -1.188, 5.951], [-6.528, 3.788, 5.952], [-6.528, -1.41, 5.952], [-7.717, -3.892, 7.166], [-7.717, 1.306, 7.166], [-3.885, 1.293, 7.166], [-11.549, 1.293, 7.166], [-1.97, 0.374, 7.127], [-9.634, 0.374, 7.127], [-5.802, 2.224, 7.127], [-5.802, -2.974, 7.127], [-14.597, -0.432, 8.102], [-6.932, -0.432, 8.102], [-10.766, -2.167, 8.102], [-10.766, 3.03, 8.102], [-8.235, -2.992, 8.992], [-8.235, 2.206, 8.992], [-4.404, 0.393, 8.992], [-12.068, 0.393, 8.992], [-5.556, 3.013, 9.909], [-5.556, -2.185, 9.909], [-9.388, -0.414, 9.909], [-1.724, -0.414, 9.909], [-7.485, 3.898, 9.95], [-7.485, -1.299, 9.95], [-11.317, -1.299, 9.95], [-3.652, -1.299, 9.95], [-4.804, 1.285, 10.861], [-12.472, 1.293, 10.866], [-8.64, -3.894, 10.866], [-8.646, 1.298, 10.874], [-6.742, 0.421, 10.878], [-14.407, 0.419, 10.891], [-10.571, -3.015, 10.895], [-10.576, 2.186, 10.9], [-11.731, -0.408, 11.81], [-4.077, -0.42, 11.819], [-7.902, -2.186, 11.817], [-7.908, 3.005, 11.796], [-5.326, 2.225, 12.678], [-5.336, -2.987, 12.704], [-1.524, 0.382, 12.699], [-9.184, 0.394, 12.723], [-14.18, -0.364, 13.636], [-6.493, -0.349, 13.614], [-10.329, -2.249, 13.648], [-10.356, 2.96, 13.709], [-12.231, -1.26, 13.66], [-4.592, -1.28, 13.707], [-8.42, -1.321, 13.677], [-8.416, 3.855, 13.63], [-9.59, -3.914, 14.65], [-9.604, 1.301, 14.67], [-5.76, 1.316, 14.592], [-13.428, 1.268, 14.629], [-7.673, -3.106, 14.486], [-7.667, 2.128, 14.526], [-3.832, 0.47, 14.571], [-11.5, 0.458, 14.61], [-8.713, -0.33, 15.421], [-1.2, -0.424, 15.385], [-5.027, 2.982, 15.377], [-5.17, -2.225, 15.429], [-8.312, 1.917, 17.228], [-10.767, 3.641, 17.126], [-12.296, 1.154, 17.39], [-14.324, -0.946, 17.089], [-13.866, 5.24, 16.742], [-15.221, 2.877, 17.153], [-16.619, 0.614, 17.795], [-10.687, -1.089, 16.986], [-19.222, 1.473, 17.247], [-6.024, 1.924, 19.153], [-8.563, 3.626, 19.388], [-10.248, 1.32, 19.259], [-12.138, -0.972, 19.304], [-11.164, 5.34, 19.496], [-12.993, 3.285, 19.083], [-14.407, 0.866, 19.359], [-15.454, 4.937, 19.186], [-17.25, 2.776, 19.271], [-8.161, 1.671, 21.282], [-10.716, 3.403, 21.282], [-12.419, 1.093, 21.282], [-14.122, -1.217, 21.282], [-13.27, 5.136, 21.282], [-14.974, 2.826, 21.282], [-16.677, 0.516, 21.282], [-9.864, -0.639, 21.282], [-19.232, 2.248, 21.282], [-6.032, 1.959, 23.332], [-8.587, 3.692, 23.332], [-10.29, 1.382, 23.332], [-11.993, -0.928, 23.332], [-11.141, 5.424, 23.332], [-12.845, 3.114, 23.332], [-14.548, 0.804, 23.332], [-15.399, 4.847, 23.332], [-17.103, 2.537, 23.332]]}, "work_of_adhesion_is_capped": "The calculated work to part is larger than the metal's own work of cohesion, so the work of adhesion is the latter. The work to part is the interface's, and a margin of under about 0.1 J/m² doesn't settle which would break first.", "run_times": ["search of a film's placings with PET-MAD (108 atoms): 72 s on 16 vCPUs (Intel Xeon).", "r²SCAN+rVV10 relaxation of a slab, 5 runs (36 to 108 atoms): 102 to 838 s each on 16 vCPUs (AMD EPYC, Intel Xeon)."]}